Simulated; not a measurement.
{"formula": "KGaSnSe4", "space_group": "I222", "property": "the gap and the moments in a hybrid functional", "method": {"name": "a hybrid functional, starting from the crystal as relaxed in r²SCAN+rVV10", "program": "dft", "settings": {"hybrid": "PBE0"}, "run_in": "PBE0", "as_run": ["The DFT code calculated the crystal as relaxed in r²SCAN+rVV10, with no atom moved, in PBE0, which has 25% exact exchange at every range, with the rest of exchange and correlation from PBE."], "in_general": "Bands and any moments are made self-consistent in the hybrid from the ground state's magnetic order, with atoms held and without spin–orbit coupling. The less a crystal screens, the more exact exchange it needs. In our tests against 125 nonmagnetic solids' measured gaps, HSE06 was mostly nearer where PBE0 gave under 5 eV, which averaged 0.5 too wide. PBE0 was nearer above. Beyond 6.5 eV both fell short. The DFT code gives the levels and the moments, and our own scripts find the band edges among them.", "caveats": ["The real crystal is tetragonal, of the TlSe type, with Ga and Sn mixed on one site and half its K sites empty. This is an ordered model of it, in I222."]}, "notes": ["The DFT code calculated the crystal as relaxed in r²SCAN+rVV10, with no atom moved, in PBE0, which has 25% exact exchange at every range, with the rest of exchange and correlation from PBE."], "structure": {"cell": {"a": 6.434, "b": 8.118, "c": 8.126}, "sites": [["K", "2a", 0, 0, 0], ["Ga", "2c", 0, 0, 0.5], ["Sn", "2d", 0, 0.5, 0], ["Se", "8k", 0.2368, 0.1676, 0.662]], "relaxed_in": "r²SCAN+rVV10", "starting_structure": "a guess, made by ordering the partly filled sites of an entry of the Crystallography Open Database"}, "values": {"band_gap_by_PBE0_in_eV": 3.3}, "notes_on_the_results": {"notes": ["Band gap (PBE0): 3.30 eV, indirect, from a point near k = (0, 0.28, 0.27) to the zone-boundary point k = (0, 0, 1). The least direct gap is 3.34 eV, at the zone-boundary point k = (0, 0, 1). r²SCAN+rVV10's own gap is 1.98 eV, and direct. Here k is in the reciprocal axes of the conventional cell."]}, "run_times": {"this_calculation": ["PBE0 single point with band energies (7 atoms, 45 k-points, bands at 8 k-points): 56 s on 16 vCPUs (Intel Xeon)."]}}